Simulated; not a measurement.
{"molecule": "TeBr4", "what": "The cross section and rate for the ionisation of tellurium tetrabromide by electrons, with its polarisability, in the gas", "formula": "Br4Te", "about": "Each species is calculated as one molecule in vacuum, in its lowest form found. Molecules are chosen to fill series, and some have never been made.", "series": ["The ions of MBr4, in the gas", "The ions of TeX4, in the gas", "The ions of TeBrₙ, in the gas"], "method": {"structure": "The lowest form found of the neutral, a singlet, from starts that the learned potential OrbMol-v2 proposed. It was relaxed in ωB97X-D3(BJ), in PySCF.", "cross_section": "The binary-encounter-Bethe (BEB) model of Kim and Rudd (Phys. Rev. A 50, 3954), a formula with no fitted constant, on the binding and kinetic energies of Hartree–Fock orbitals from PySCF 2.15.1. Those are in def2-TZVP. The level with the largest share (92%) of the orbital that ωB97X-D3(BJ)'s ion lacks is moved to ωB97M-V's vertical ionisation energy, as is any that lies above that, and the others keep Hartree–Fock's energies, which are often too deep. The rates depend strongly on those levels, so they're rougher than the peak. It's the total over all the ions that a collision gives, but leaves out excitation followed by autoionisation. Orbitals of like energies are listed together. Atoms beyond Ne have that basis uncontracted, and SBKJC core potentials, after Huo and Kim (Chem. Phys. Lett. 319, 576). Ionisation from those cores is left out.", "on_G₀W₀'s_levels": "The same sum, on ωB97X-D3(BJ)'s orbitals in that basis, with their binding energies from PySCF's G₀W₀ (density-fitted, by analytic continuation), and with no level moved. Each estimates a band of the photoelectron spectrum, without spin–orbit coupling, though beyond about 20 eV a real band often breaks up into satellites. Levels that DFT puts deeper than 40 eV only keep DFT's energies, and are marked so. A level's make-up is Löwdin's, in the free atoms' orbitals.", "dipole_and_polarisability": "ωB97M-V without its VV10 term, in PySCF, with all electrons in x2c-TZVPPall and diffuse functions. The polarisability is the electronic part alone, from the dipole in small static fields."}, "checks_against_measurements": ["On 13 measured peak cross sections of main-group molecules (etchants, CO2 and halides of Si, Ga, Ge and Sn), BEB on Hartree–Fock's levels is off by a mean of 1.54 Å² (20.6%), and it misses the limits that were set beforehand (20% in values, 50% in their differences, and 85% of those with the right sign). Its mean signed error is -9.8%, and its largest is 3.71 Å². Its differences between related molecules are 38% off, and 10 of the 11 that are clearly not zero have the right sign. On those 13, BEB on G₀W₀'s levels is off by 22.7%, and misses the limits too. On 7 more (alcohols, oxides of nitrogen and C2H2), which are too few to judge, the two are off by 12.5% and 20.6%, or 16.1% and 19.5% with a rough value for SiMe4.", "The rates, and the cross sections away from the peak, aren't checked.", "On 240 measured photoelectron bands up to 20 eV, of 50 small closed-shell molecules with no metal (matched in order), G₀W₀ is off by a mean of 0.24 eV (1.6%) and at most 1.0 eV, which passes the limit of 3% that was set beforehand. On 58 measured first bands of closed shells, many with heavy atoms, G₀W₀ is off by a mean of 0.15 eV (1.3%) and at most 0.5 eV, which passes the limit of 3% that was set beforehand. Radicals' aren't checked.", "On 16 measured polarisabilities (of hydrides, halides, three metallocenes and OsO4), ωB97M-V is off by a mean of 0.31 Å³ (3.6%), which passes the limit of 6% that was set beforehand, as do its trends. It had no case like this one, so this counts as unchecked."], "vertical_ionisation_energy_eV": {"ωB97M-V": 9.47, "PBE0-D3(BJ)": 9.43, "r²SCAN-D4": 9.39, "B2GP-PLYP-D3(BJ)": 9.49, "CCSD(T)": 9.48}, "Hartree–Fock_orbitals_[binding_eV,kinetic_eV,electrons]": [[10.0, 19.4, 2, "moved to the ionisation energy"], [11.0, 19.2, 4], [11.2, 18.2, 4], [12.5, 18.2, 4], [12.7, 17.9, 2], [13.2, 16.7, 2], [14.9, 14.4, 2], [15.4, 15.4, 4], [22.9, 13.9, 2], [27.7, 13.0, 4], [29.2, 13.3, 2], [30.7, 10.2, 2]], "BEB_cross_section_Å²": {"10 eV": 0.103, "12 eV": 1.0, "15 eV": 4.06, "20 eV": 9.31, "30 eV": 15.4, "50 eV": 19.5, "70 eV": 19.7, "100 eV": 18.3, "200 eV": 13.6, "500 eV": 7.59, "1000 eV": 4.5}, "its_peak": {"eV": 62, "Å²": 19.8}, "BEB_rate_coefficient_for_Maxwellian_electrons_m³_per_s": {"kT = 2 eV": {"value": 6.2e-16, "with_the_methods'_highest_and_lowest_ionisation_energies": [6.2e-16, 6.4e-16]}, "kT = 3 eV": {"value": 5.2e-15, "with_the_methods'_highest_and_lowest_ionisation_energies": [5.1e-15, 5.2e-15]}, "kT = 5 eV": {"value": 3.3e-14, "with_the_methods'_highest_and_lowest_ionisation_energies": [3.3e-14, 3.3e-14]}, "kT = 10 eV": {"value": 1.6e-13, "with_the_methods'_highest_and_lowest_ionisation_energies": [1.6e-13, 1.6e-13]}}, "on_G₀W₀'s_levels": {"G₀W₀_levels_[binding_eV,kinetic_eV,electrons,make-up]": [[9.6, 19.8, 2, "83% Br 4p"], [10.2, 19.4, 4, "100% Br 4p"], [10.4, 18.4, 4, "98% Br 4p"], [11.6, 18.3, 4, "98% Br 4p"], [11.9, 18.1, 2, "95% Br 4p"], [12.2, 16.6, 2, "99% Br 4p"], [14.0, 14.6, 4, "56% Br 4p, 35% Te 5p"], [14.6, 16.0, 2, "62% Br 4p, 30% Te 5p"], [20.5, 14.5, 2, "45% Te 5s, 40% Br 4s"], [23.6, 13.3, 4, "90% Br 4s"], [25.1, 13.5, 2, "90% Br 4s"], [26.3, 10.0, 2, "61% Br 4s, 29% Te 5s"]], "BEB_cross_section_Å²": {"10 eV": 0.0718, "12 eV": 1.67, "15 eV": 5.62, "20 eV": 11.4, "30 eV": 18.2, "50 eV": 22.3, "70 eV": 22.3, "100 eV": 20.5, "200 eV": 15.1, "500 eV": 8.33, "1000 eV": 4.92}, "its_peak": {"eV": 58, "Å²": 22.5}, "BEB_rate_coefficient_for_Maxwellian_electrons_m³_per_s": {"kT = 2 eV": 8.9e-16, "kT = 3 eV": 6.9e-15, "kT = 5 eV": 4.1e-14, "kT = 10 eV": 1.9e-13}, "agreement": "Its first level, at 9.61 eV, is within 1% of ωB97M-V's vertical ionisation energy without its spin–orbit shift. Its peak is 14% above that on Hartree–Fock's levels, and its rate at kT = 3 eV is 35% above theirs."}, "in_ωB97M-V": {"dipole_moment_D": 0.07, "mean_polarisability_Å³": 21.1}, "atoms_in_ωB97X-D3(BJ)_Å": "Te 0.000 0.000 0.000; Br -1.025 -1.284 -1.995; Br 0.412 -2.127 1.106; Br 2.055 0.277 -1.272; Br 1.121 1.205 1.992", "run_times": ["ωB97X-D3(BJ) relaxations of a neutral species, with its vibrations, and its single points in four functionals and with spin–orbit coupling, and its ions at that structure, its Hartree–Fock orbitals and its dipole in small fields, in PySCF (5 atoms): 854 s on 8 vCPUs (AMD EPYC).", "ωB97X-D3(BJ) single points of a neutral and its cation, with the neutral's Hartree–Fock orbitals and G0W0 levels, in PySCF (5 atoms): 339 s on 8 vCPUs (AMD EPYC)."]}